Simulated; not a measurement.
{"formula": "Rb3Y3TiS8", "space_group": "R-3m", "property": "orbital make-up of the electronic states", "method": {"name": "r²SCAN+rVV10, with Löwdin's projections of the states", "program": "our DFT code", "known_error": "In our tests on 61 crystals, our DFT code and VASP agreed within 0.05 eV on a centre and 1 point on a share nine times in ten, but another choice of orbitals often changes a share by 10 to 60% of itself, and typically moves a centre by 0.1 eV, or by 0.3 for an early metal's d and 0.7 for a metal's p."}, "notes": ["Our DFT code projects the states on free atoms' orbitals, made orthogonal by Löwdin's method, and our own script averages over energy, so counts and shares are approximate.", "A shell's centre is the mean energy of the middle 80% of its filled states, over all its element's atoms, and its marks are the means around their 10% and 90% points. Its count includes its share of the bonds, so a formally empty shell has one too.", "Energies are from the valence-band top, and states are counted down to −17 eV. A shell may have gaps between its marks, so its centre is a mean and needn't be a level. Weight in a distant band can pull a mark far out, and the centre too.", "The shares of the highest filled and the lowest empty state are means over any states that are degenerate with them. Those within 0.3 eV can differ, since a flatter band nearby can outweigh that state.", "The rest of the states lies in shells that aren't named, such as most elements' outer s, or in no orbital, as between the atoms. Most metals' empty p shells aren't projected on, so their neighbours' counts and shares take in part of that weight.", "The d shell of Y is wide enough to take in part of the neighbours' states, so its weight in the filled states can be too high.", "These states are calculated without spin–orbit coupling, which would split Rb 4p.", "The remaining notes are on the crystal's structure and ground state.", "The gap in r²SCAN+rVV10 is typically 20 to 30% too narrow, by our tests."], "values": {"filled_shells": {"Rb 4p": {"electrons_per_atom": 6.0, "centre_eV": -10.26, "lower_mark_eV": -10.9, "upper_mark_eV": -10.0}, "Y 4d": {"electrons_per_atom": 1.8, "centre_eV": null, "lower_mark_eV": null, "upper_mark_eV": -1.1}, "Ti 3d": {"electrons_per_atom": 2.5, "centre_eV": null, "lower_mark_eV": null, "upper_mark_eV": -1.5}, "S 3p": {"electrons_per_atom": 4.9, "centre_eV": -1.7, "lower_mark_eV": -2.9, "upper_mark_eV": -0.5}}, "shares_within_0.3_eV_of_the_valence_band_top_percent": {"S 3p": 95, "Y 4d": 2, "Ti 3d": 1, "the rest": 2}, "shares_within_0.3_eV_of_the_conduction_band_bottom_percent": {"Ti 3d": 78, "S 3p": 12, "Y 4d": 5, "the rest": 5}, "shares_of_the_highest_filled_state_percent": {"S 3p": 99, "the rest": 1}, "shares_of_the_lowest_empty_state_percent": {"Ti 3d": 72, "Y 4d": 13, "S 3p": 9, "the rest": 6}}, "structure": {"cell": {"a": 7.819, "c": 23.229}, "sites": [["Rb", "9d", 0.5, 0, 0.5], ["Y", "9e", 0.5, 0, 0], ["Ti", "3a", 0, 0, 0], ["S", "6c", 0, 0, 0.2685], ["S", "18h", 0.1528, 0.8472, 0.0604]], "relaxed_in": "r²SCAN+rVV10", "starting_structure": "a calculated one from the Alexandria database"}, "ground_state": {"method": "r²SCAN+rVV10", "program": "our DFT code", "energy_above_hull_meV_per_atom": 34, "magnetic_order": "none"}, "notes_on_the_results": {"notes": ["Part of Y 4d lies far down, among the s bands, which pull its lower mark down to −11.5 eV, and can pull its centre too, which comes out at −3.12 eV, so neither is given as a value.", "Part of Ti 3d lies far down, among the s bands, which pull its lower mark down to −6.1 eV, and can pull its centre too, which comes out at −2.32 eV, so neither is given as a value.", "The highest energy at which Rb 4p holds most of the states is −9.81 eV, and the next band begins 6.20 eV above that."]}, "run_times": {"this_property": ["Our DFT code, r²SCAN+rVV10 single point with density of states (15 atoms, 4×4×4 k-mesh, 9×9×9 k-mesh for the density of states): 15 s on 16 vCPUs (AMD EPYC)."]}}